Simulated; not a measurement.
{"material": "amorphous Hf₇₇Si₉Zr₉Ta₅ oxide", "nominal_atomic_percent": {"Hf": 25.45, "O": 66.94, "Si": 2.98, "Ta": 1.65, "Zr": 2.98}, "how_its_cells_were_made": "The learned potential PET-MAD-S 1.6 cooled 6 melts of about 101 atoms (starting temperature 4200 to 4500 K) at 92 to 99 K/ps, with its pressure corrected to DFT's, to 45% of their starting temperature, and then to 300 K in a few ps. VASP, in r²SCAN+rVV10 without spin, then relaxed each glass's atoms and volume at 0 K. Springs kept the hot anions from pairing. So fast a quench leaves more disorder than a real glass has, and the composition may really crystallise or unmix.", "cell": "Number 3 of 6. One cell's values scatter about the glass's.", "atoms_in_the_cell": {"Hf": 26, "O": 69, "Si": 3, "Ta": 2, "Zr": 3}, "structure": {"method": "A learned potential's quench, last relaxed in r²SCAN+rVV10 by our DFT code.", "cubic_cell_side_angstrom": 10.805, "positions_angstrom": {"Hf": [[6.73, 2.42, 3.59], [3.82, 7.98, 7.65], [6.49, 4.81, 0.72], [1.74, 1.49, 10.43], [1.46, 10.78, 3.23], [5.87, 2.88, 9.16], [1.33, 8.64, 5.85], [1.31, 0.93, 7.02], [0.99, 4.09, 1.77], [7.08, 8.32, 5.99], [7.85, 6.32, 8.9], [10.51, 2.93, 4.98], [9.37, 2.21, 9.07], [6.93, 6.22, 3.49], [8.42, 7.57, 0.99], [9.06, 2.47, 1.32], [3.21, 3.66, 7.01], [10.45, 8.54, 8.4], [4.23, 1.85, 1.57], [4.87, 0.43, 6.19], [3.05, 5.07, 10.01], [1.59, 7.33, 1.94], [4.13, 8.52, 3.72], [4.76, 7.66, 0.16], [7.17, 9.68, 9.05], [3.83, 4.76, 3.69]], "O": [[5.49, 5.12, 2.62], [3.25, 6.65, 3.11], [6.55, 6.89, 1.49], [8.54, 10.26, 4.88], [5.46, 3.02, 0.34], [10.54, 8.04, 1.14], [9.98, 6.58, 8.85], [7.61, 2.49, 7.79], [8.78, 6.53, 2.69], [1.94, 4.91, 8.15], [8.47, 2.78, 5.22], [2.22, 3.78, 3.25], [3.76, 0.64, 10.73], [9.81, 3.96, 8.25], [4.78, 10.18, 4.59], [1.73, 7.99, 7.83], [10.76, 2.93, 0.29], [4.59, 5.59, 0.38], [3.38, 1.71, 6.51], [6.68, 10.18, 6.91], [5.12, 9.1, 1.78], [6.66, 4.43, 4.65], [3.9, 6.66, 9.12], [1.61, 5.59, 0.53], [6.46, 4.84, 9.38], [1.83, 10.57, 5.26], [10.64, 7.25, 6.37], [8.21, 6.98, 5.05], [8.32, 5.78, 0.01], [5.95, 0.78, 2.23], [7.84, 5.39, 7.08], [10.41, 4.88, 5.46], [6.4, 1.64, 5.5], [10.1, 1.57, 6.62], [6.58, 10.49, 10.75], [0.17, 9.94, 7.04], [8.37, 1.21, 2.88], [8.31, 8.28, 7.73], [5.42, 3.64, 7.13], [6.76, 7.76, 9.87], [5.31, 0.91, 8.59], [3.65, 4.94, 5.61], [7.98, 2.88, 10.41], [10.25, 3.27, 2.89], [4.83, 2.84, 3.29], [8.58, 0.28, 8.44], [8.96, 8.97, 10.14], [9.33, 0.74, 0.23], [0.5, 5.8, 2.8], [2.83, 1.18, 2.76], [2.9, 7.86, 0.54], [3.88, 9.99, 7.4], [2.52, 0.53, 8.75], [1.32, 2.95, 6.25], [1.05, 0.31, 1.06], [10.61, 1.01, 4.15], [2.61, 3.06, 0.6], [3.84, 3.42, 9.01], [7.76, 9.34, 1.93], [10.22, 10.06, 2.59], [5.9, 7.68, 4.31], [0.58, 9.68, 9.8], [4.6, 9.21, 9.47], [0.57, 8.1, 4.05], [0.52, 1.71, 8.85], [2.44, 9.13, 2.77], [7.56, 3.65, 2.15], [3.25, 8.03, 5.59], [5.74, 7.53, 7.1]], "Si": [[6.39, 10.14, 1.52], [4.04, 10.77, 9.13], [9.33, 0.11, 3.61]], "Ta": [[7.13, 3.86, 6.39], [10.33, 9.94, 0.51]], "Zr": [[0.08, 5.37, 7.48], [8.22, 0.84, 6.47], [10.12, 6.59, 4.34]]}}, "density": {"method": "The volume that VASP's r²SCAN+rVV10 gave after the learned potential's quench.", "known_error": "It was 4% from the measured density (root mean square) in 45 oxide glasses and dense films.", "g_per_cm3": 8.51}, "thermal_conductivity": {"method": "Calculated by the harmonic theory of Allen and Feldman, in r²SCAN+rVV10 without spin, by our plane-wave PAW DFT code. That relaxed the cell's atoms again at its volume, to 0.003 eV/Å, and found its force constants by perturbation theory, at 500 eV and Γ. They were interpolated to 4×4×4 wavevectors, with the long-ranged forces of the Born charges. A mode's diffusivity sums its couplings to the others by the heat flux, and we gave that sum's delta function a Gaussian's standard deviation of 1.1 meV, which is four spacings of the lower half of the modes. The modes have Bose–Einstein statistics, and the structure is frozen at every temperature. Anharmonicity, the long free paths of sound waves, any electrons' heat and a film's interfaces are left out.", "known_error": "It usually reads low, and it failed its check on films. For about 55 bulk oxide glasses at room temperature, it gave a median 0.8 of the measured value, and 0.65 to 1.1 for eight in ten. About a quarter of those were measured as diffusivities, which we multiplied by our own heat capacities. For 19 oxide and nitride films the median was 0.8 too, but that range was 0.5 to 1.6, and it predicted the changes between one laboratory's films no better than assuming none. In–Zn and In–Ga–Zn oxides read 0.45 to 0.75, and no oxide of Hf or Zr could be checked. Other temperatures are nearly unchecked, and the cold values can be much lower still, as Si₃N₄'s was at 100 K.", "at_300_k_w_per_m_k": 0.826, "along_x_y_and_z_at_300_k_w_per_m_k": [0.821, 0.769, 0.886], "by_temperature_w_per_m_k": {"100 K": 0.409, "150 K": 0.56, "200 K": 0.677, "250 K": 0.763, "300 K": 0.826, "400 K": 0.906, "500 K": 0.952, "600 K": 0.979}}, "dielectric_response": {"method": "Perturbation theory in r²SCAN+rVV10 by our DFT code, on a shifted 2×2×2 mesh, with the ions' part from the harmonic modes at Γ. One soft mode can dominate that part in a cell.", "known_error": "These weren't themselves checked against measurements. In 356 oxide cells both constants were a median 2% above those of a method in VASP, whose static constant erred by about 25% against measured oxides. That one was 1.6 to 1.8 times too high for five of nine films with much La or Zr, and only 0.4 to 0.6 of the four highest measured constants, those of Nb₂O₅, SrTa₂O₆, LaLuO₃ and a bismuth borate.", "electronic_dielectric_constant": 4.29, "static_dielectric_constant": 19.1, "mean_born_charges_e": {"Hf": 5.04, "O": -2.44, "Si": 3.72, "Ta": 5.67, "Zr": 4.99}}, "run_times": ["r²SCAN+rVV10 relaxation, perturbation theory with a field and Allen–Feldman sums in our DFT code (103 atoms): 849 s on 16 vCPUs (AMD EPYC)."]}